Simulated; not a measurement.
{"formula": "Ni8As2P", "space_group": "C2/m", "property": "orbital make-up of the electronic states", "method": {"name": "r²SCAN, with Löwdin's projections of the states", "program": "our DFT code", "known_error": "In our tests on 61 crystals, our DFT code and VASP agreed within 0.05 eV on a centre and 1 point on a share nine times in ten, but another choice of orbitals often changes a share by 10 to 60% of itself, and typically moves a centre by 0.1 eV, or by 0.3 for an early metal's d and 0.7 for a metal's p."}, "notes": ["Our DFT code projects the states on free atoms' orbitals, made orthogonal by Löwdin's method, and our own script averages over energy, so counts and shares are approximate.", "A shell's centre is the mean energy of the middle 80% of its filled states, over all its element's atoms, and its marks are the means around their 10% and 90% points. Its count includes its share of the bonds, so a formally empty shell has one too.", "Energies are from the Fermi level, and states are counted down to −12 eV, or −17 for As 4s, As 4p and P 3p. A shell may have gaps between its marks, so its centre is a mean and needn't be a level. Weight in a distant band can pull a mark far out, and the centre too.", "Densities of states are of both spins, and are converged to about 5%, except beside narrow peaks and in dips. Those at the Fermi level are averaged over about 0.1 eV, so beside a steep edge they take in its tail.", "The rest of the states lies in shells that aren't named, such as most elements' outer s, or in no orbital, as between the atoms. Most metals' empty p shells aren't projected on, so their neighbours' counts and shares take in part of that weight."], "values": {"filled_shells": {"Ni 3d": {"electrons_per_atom": 8.9, "centre_eV": -2.05, "lower_mark_eV": -4.1, "upper_mark_eV": -0.7}, "As 4s": {"electrons_per_atom": 1.6, "centre_eV": -12.94, "lower_mark_eV": -13.9, "upper_mark_eV": -8.0}, "As 4p": {"electrons_per_atom": 3.8, "centre_eV": -5.58, "lower_mark_eV": -7.6, "upper_mark_eV": -2.4}, "P 3p": {"electrons_per_atom": 3.8, "centre_eV": -6.01, "lower_mark_eV": -7.7, "upper_mark_eV": -2.6}}, "states_at_the_fermi_level_per_eV_per_atom": 0.41, "mean_states_per_eV_per_atom_in_ranges_from_the_fermi_level": {"−1.5 to 0 eV": 1.6, "−0.3 to 0 eV": 0.56, "0 to 0.3 eV": 0.38, "0 to 1.5 eV": 0.41}, "shares_at_the_fermi_level_percent": {"Ni 3d": 74, "As 4p": 12, "P 3p": 4, "As 4s": 1, "the rest": 9}, "states_at_the_fermi_level_per_eV_per_atom_of_its_element": {"Ni 3d": 0.42, "As 4s": 0.03, "As 4p": 0.27, "P 3p": 0.19}}, "structure": {"cell": {"a": 12.767, "b": 3.754, "c": 5.722, "beta": 114.22}, "sites": [["Ni", "4i", 0.0856, 0, 0.4309], ["Ni", "4i", 0.166, 0, 0.939], ["Ni", "4i", 0.3085, 0, 0.7141], ["Ni", "4i", 0.4716, 0, 0.181], ["As", "4i", 0.3255, 0, 0.3264], ["P", "2a", 0, 0, 0]], "relaxed_in": "r²SCAN", "starting_structure": "a calculated one from the Alexandria database"}, "ground_state": {"method": "r²SCAN", "program": "our DFT code", "energy_above_hull_meV_per_atom": 34, "magnetic_order": "none"}, "notes_on_the_results": {"notes": ["Within 1.5 eV of the Fermi level the density of states, per eV and atom and averaged over about 0.1 eV, is highest (2.54) at −1.15 eV. Within 1.5 eV of the Fermi level it is lowest (0.37) at +0.15 eV."]}, "run_times": {"this_property": ["Our DFT code, r²SCAN single point with density of states (11 atoms, 700 k-points, 4,212-point k-mesh for the density of states): 79 s on 16 vCPUs (AMD EPYC)."]}}